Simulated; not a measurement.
{"formula": "Pt3Ga2As", "space_group": "Cmcm", "property": "optical response and colour of a metal", "method": {"name": "r²SCAN", "program": "dft", "known_error": "In our tests on 21 metals, its reflectance near 633 nm missed the measured one by 4 percentage points in the median, but by 19 to 28 in copper, TiN and AuAl₂, and in an earlier test by 38 in VN."}, "notes": ["The spectrum is that of independent particles, without local fields or spin–orbit coupling. The free electrons' damping isn't calculated, but taken as 0.1 eV. The transitions between bands are smeared by 0.1 eV, and their lifetimes, which would smooth peaks and dips, are left out.", "A reflectance is a flat surface's at normal incidence, and the colour is that of its mirror reflection in daylight. They and ε are means over polarisations. The film is free-standing and has that mean ε, and the sunlight is AM1.5G. The sphere is far smaller than the wavelength, and a value for a range is a mean over photon energy.", "The lowest plasmon is taken as the first energy at which ε₁ rises through zero with an ε₂ under 2, or under 5 if that zero is sharp. The strongest peak of energy loss can lie far higher. Over 8 eV ε₁ often grazes zero, so the plasmon can be many eV wide, and another zero could have counted. Its energy hasn't been tested against measurement."], "values": {"unscreened_plasma_energy_of_free_electrons_eV": 5.21, "least_unscreened_plasma_energy_over_polarisations_eV": 5.08, "polarisation_of_plasmon_and_onset": "none, as they are those of the mean ε", "lowest_plasmon_eV": 14.71, "interband_onset_eV": null, "reflectance_percent": {"450 nm": 51, "550 nm": 54, "633 nm": 57, "650 nm": 57}, "permittivity_at_633_nm": {"ε1": -6.2, "ε2": 13}, "interband_ε2": {"0.5 eV": 103, "0.75 eV": 55, "1 eV": 37, "1.25 eV": 28, "1.5 eV": 19, "2 eV": 12, "3 eV": 11, "5 eV": 9.2}, "plasmonic_quality_−ε1/ε2_at_633_nm": 0.49, "colour_CIELAB": {"L*": 78, "a*": 2, "b*": 3, "C*": 4}, "sunlight_absorbed_by_an_opaque_piece_percent": 35, "daylight_through_a_10_nm_film_percent": 32, "width_of_hyperbolic_range_eV": 0.0, "absorption_of_a_small_sphere_in_water_um2_per_um3": {"400 to 700 nm": 18, "700 to 1350 nm": 5.6}, "mean_interband_ε2_from_800_to_2500_nm": 44}, "structure": {"cell": {"a": 11.564, "b": 6.559, "c": 5.419}, "sites": [["Pt", "4a", 0, 0, 0], ["Pt", "8e", 0.3357, 0, 0], ["Ga", "8g", 0.1719, 0.1608, 0.25], ["As", "4c", 0, 0.6755, 0.25]], "relaxed_in": "r²SCAN", "starting_structure": "a guess, made by putting other elements into a known structure and scaling its cell"}, "ground_state": {"method": "r²SCAN", "program": "dft", "energy_above_hull_meV_per_atom": 71, "magnetic_order": "none"}, "notes_on_the_results": {"notes": ["The free electrons' plasma energy is 5.21 eV (5.3 along a, 5.2 along b and 5.1 along c). The mean ε₁ first rises through zero at 3.70 eV, but with an ε₂ of 9.1 that is too damped to count as a plasmon. The lowest zero that is sharp, or has little loss, is the plasmon at 14.71 eV.", "The mean ε₂ of the transitions between bands is already over 1 at 0.3 eV, the lowest energy that is looked at, so no onset is given. A clear window, in which it stays under 1 just above the plasmon, is looked for only where the plasmon lies under 5 eV.", "At 633 nm, by axis, ε is −9.4 + 16i along a, −14 + 14i along b and 4.7 + 8.8i along c. Depending on the polarisation, it reflects 64% along a, 72% along b and 34% along c, a contrast of 38 points.", "The absorption of a small sphere of it in water has no strong, clear peak between 0.5 and 5 eV, but rises to 56 μm² per μm³ by 5 eV. The sphere's plasmon needs ε₁ near −3.5 and a small ε₂.", "From 1.75 eV to 5.14 eV, ε₁ is negative for one polarisation and positive for another, and that is the widest of several such stretches. But to count as hyperbolic it has to be larger in size than ε₂ in both, and no such range is 0.05 eV wide. Within that stretch it comes nearest at 2.04 eV, where ε is −8.8 + 15i along a, −11 + 13i along b and 6.3 + 10i along c."]}, "run_times": {"this_property": ["r²SCAN single point with independent-particle optics (12 atoms, 300 k-points, 188 bands, k·p interpolation between the k-points): 2.7 min on 4 vCPUs (AMD EPYC)."]}}